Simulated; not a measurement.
{"formula": "FeO", "space_group": "C2/m", "property": "shifts of the vibrations at Γ with pressure", "method": {"name": "harmonic modes at Γ, from force constants by displacements in r²SCAN+U, in cells with 2% less and more volume, with the shape and atoms relaxed, in the same magnetic order", "program": "The DFT code, with our own scripts for the modes and their slopes", "known_error": "We haven't tested a magnet's slopes against measurement, but in 14 insulators without moments, half of 62 measured slopes, all under 10 cm⁻¹ per GPa, were met within 0.4."}, "notes": ["A Grüneisen parameter is −d ln ν/d ln V, and a slope is that times the frequency over the bulk modulus, both at zero pressure and 0 K.", "Polar modes are taken at their transverse frequencies.", "In our tests, two codes' Grüneisen parameters differed by up to 0.15 for lines above 170 cm⁻¹, and mostly by up to 0.4 for those from 90 to 150, and none under 90 was compared.", "Wavevectors q are in the reciprocal axes of the conventional cell.", "The remaining notes are on the crystal's structure and ground state.", "The crystal's structure is within 0.1 Å of space group Immm.", "A real form can lie above another if it is made at high pressure or temperature. DFT can also misrank two forms, as r²SCAN puts rutile above anatase, and hcp Co above bcc.", "In our tests on oxides, the gap in r²SCAN with a U missed measured ones by 0.5 eV on average, and was about as often too wide as too narrow.", "r²SCAN+U can choose the wrong magnetic order, or give one to a crystal that really has none.", "With a U, an order of the d orbitals can distort a crystal far more than it really does."], "caution": "The crystal's structure or ground state is in some doubt; see the notes after the results.", "structure": {"cell": {"a": 5.33, "b": 3.096, "c": 2.956, "beta": 123.14}, "sites": [["Fe", "2a", 0, 0, 0], ["O", "2d", 0, 0.5, 0.5]], "relaxed_in": "r²SCAN+U (U = 2.5 eV on Fe)", "starting_structure": "a measured one from the Crystallography Open Database"}, "values": {"highest_mode_slope_cm-1_per_GPa": 4.0, "highest_mode_gruneisen_parameter": 2.07, "least_gruneisen_parameter_of_modes_from_50_cm-1": 2.07, "modes": [{"frequency_cm-1": 285, "symmetry": "Bu", "allowed_in": "infrared", "gruneisen_parameter": 3.64, "slope_cm-1_per_GPa": 5.9, "kinetic_energy_and_motion": "O 78%, Fe 22%"}, {"frequency_cm-1": 317, "symmetry": "Bu", "allowed_in": "infrared", "gruneisen_parameter": 2.57, "slope_cm-1_per_GPa": 4.6, "kinetic_energy_and_motion": "O 78%, Fe 22%"}, {"frequency_cm-1": 345, "symmetry": "Au", "allowed_in": "infrared", "gruneisen_parameter": 2.07, "slope_cm-1_per_GPa": 4.0, "kinetic_energy_and_motion": "O 78%, Fe 22%"}], "bulk_modulus_GPa": 176, "percent_change_of_axes_for_1_percent_of_volume": {"a": 0.44, "b": 0.24, "c": 0.31}}, "measured": ["The measured highest zone-centre phonon that isn't an LO mode is 320 cm⁻¹, at room temperature, by inelastic neutron scattering (quoted by Schrettle et al., arXiv:1203.1201, 2012).", "A measured frequency includes anharmonicity, which a harmonic one leaves out, and a mode that the measurement doesn't see can lie higher.", "Measured on FeO (Fm-3m): bulk modulus 154 GPa (298 K, isothermal).", "Measured on FeO (wustite, Fm-3m): bulk modulus 153 GPa (isothermal).", "Measured on FeO (wüstite, Fm-3m): bulk modulus 150 GPa (298 K, DAC XRD compression)."], "ground_state": {"method": "r²SCAN+U", "program": "dft", "energy_above_hull_meV_per_atom": 31, "magnetic_order": "antiferromagnetic", "kind_of_order_is_decided_in_this_method": false}, "notes_on_the_results": {"notes": ["Its harmonic spectrum, by frozen waves, has a mode of 764i cm⁻¹ at q = (1, 0, 1/2), so the crystal may distort at 0 K, and all of this is for the undistorted structure. With a Hubbard U, so large an imaginary mode, beside unusually noisy force constants, probably means that the electrons' calculated state is itself unstable, or nearly so, to an order of charges or orbitals that its cell or symmetry leaves out. It then doesn't show that the real crystal distorts. The numbers here are for that same state, and may be far off.", "The remaining notes are on the crystal's structure and ground state.", "The crystal's relaxation began in space group R-3m with 2 atoms in the primitive cell, and didn't keep that symmetry.", "Another structure of this formula, one from the Materials Project in space group C2/c, lies 14 meV per atom below the crystal.", "The lowest calculated mixture of competing phases rests on the fitted energy of Fe, with which that metal's compounds are usually off by 0.1 eV for each of its atoms, and seldom by over 0.3. Alloys and other metal-rich compounds of Fe are left out in r²SCAN+U, and one of them might lower the mixture.", "The magnetic order is undecided, since a last start reached a state below the one that is given, and no other orders were tried there.", "The magnetic order is in doubt, since the runs that ranked the orders may have filled the orbitals differently.", "Relaxed from bonds that are long and short in turn from ion to ion, which the starting structure's symmetry forbids, the crystal reaches a state with opposed spins that lies 23 meV per Fe below the state that is given, with a gap of about 1.6 eV. That shifts atoms by up to 0.15 Å, and the gain includes any tilts or other moves that come with it. So it would distort, and the values are the undistorted crystal's."]}, "run_times": {"this_property": ["r²SCAN+U relaxation in a fixed cell, 7 runs (4 atoms, 1,008 k-points, spin-polarised, 1 step): 8 to 14 s each on 16 vCPUs (AMD EPYC), summing to 72 s.", "r²SCAN+U finite-difference Γ-point phonons with their ground state, 3 runs (4 atoms, 375 k-points, spin-polarised): 51 to 79 s each on 16 vCPUs (AMD EPYC), summing to 3.4 min.", "Together these used 74 vCPU-minutes."]}}